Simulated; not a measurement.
{"formula": "CaBiO2Cl", "space_group": "P2_1/m", "property": "spin–orbit splittings at the band edges", "method": {"name": "r²SCAN with spin–orbit coupling", "program": "dft", "known_error": "In our tests on 11 semiconductors with no atom heavier than tellurium, r²SCAN's split-off energies were typically 5% under the measured ones (in Carrier and Wei, arXiv:cond-mat/0403409), while its gaps are usually too narrow, and its spin splittings have had only one test against measurement (Sakano et al., arXiv:1205.3005)."}, "notes": ["The bands, and so the gap, were made self-consistent with spin–orbit coupling, with no atom moved.", "The crystal has an inversion, which with time reversal keeps every level twofold, so no band's spins are split.", "Coordinates of k are in the reciprocal axes of the conventional cell.", "The remaining notes are on the crystal's structure and ground state.", "With spin–orbit coupling a gap in r²SCAN is usually too narrow, so it needn't be nearer the real one than the gap without."], "values": {"r²SCAN_gap_without_the_coupling_eV": 4.0, "r²SCAN_gap_with_the_coupling_eV": 3.73, "valence_top_at": "near k = (0.16, 0.01, 0.27)", "conduction_bottom_at": "near k = (0.5, 0.34, −0.5)", "valence_spin_splitting_meV": 0, "valence_spin_splitting_coefficient_α_eV_Å": 0, "conduction_spin_splitting_meV": 0, "conduction_spin_splitting_coefficient_α_eV_Å": 0}, "structure": {"cell": {"a": 6.432, "b": 4.106, "c": 7.758, "beta": 104.89}, "sites": [["Ca", "2e", 0.1727, 0.25, 0.4219], ["Bi", "2e", 0.1769, 0.25, 0.9076], ["O", "2e", 0.9725, 0.25, 0.098], ["O", "2e", 0.9906, 0.25, 0.6454], ["Cl", "2e", 0.5593, 0.25, 0.3187]], "relaxed_in": "r²SCAN", "starting_structure": "a calculated one from the Materials Project"}, "ground_state": {"method": "r²SCAN", "program": "dft", "energy_above_hull_meV_per_atom": 0, "magnetic_order": "none"}, "notes_on_the_results": {"notes": ["Without the coupling, neither edge is a threefold level that lies clear of the other bands, so no split-off energy is given.", "The remaining notes are on the crystal's structure and ground state.", "Without spin–orbit coupling, a wide gap in r²SCAN of an oxide of Bi is typically within about 10% of the measured edge of absorption."]}, "run_times": {"this_property": ["r²SCAN+SOC single point with band energies (10 atoms, 50 k-points, with a search for the band edges over many further k-points): 12 s on 16 vCPUs (AMD EPYC)."]}}